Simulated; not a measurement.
{"formula": "Cu2MnHfS4", "space_group": "I-42m", "property": "orbital make-up of the electronic states", "method": {"name": "r²SCAN, with Löwdin's projections of the states", "program": "our DFT code", "known_error": "In our tests on 61 crystals, our DFT code and VASP agreed within 0.05 eV on a centre and 1 point on a share nine times in ten, but another choice of orbitals often changes a share by 10 to 60% of itself, and typically moves a centre by 0.1 eV, or by 0.3 for an early metal's d and 0.7 for a metal's p."}, "notes": ["Our DFT code projects the states on free atoms' orbitals, made orthogonal by Löwdin's method, and our own script averages over energy, so counts and shares are approximate.", "A shell's centre is the mean energy of the middle 80% of its filled states, over all its element's atoms, and its marks are the means around their 10% and 90% points. Its count includes its share of the bonds, so a formally empty shell has one too.", "Energies are from the valence-band top, and states are counted down to −12 eV, or −17 for Hf 5d and S 3p. A shell may have gaps between its marks, so its centre is a mean and needn't be a level. Weight in a distant band can pull a mark far out, and the centre too.", "The shares of the highest filled and the lowest empty state are means over any states that are degenerate with them. Those within 0.3 eV can differ, since a flatter band nearby can outweigh that state.", "The rest of the states lies in shells that aren't named, such as most elements' outer s, or in no orbital, as between the atoms. Most metals' empty p shells aren't projected on, so their neighbours' counts and shares take in part of that weight.", "These states are calculated without spin–orbit coupling, which would split Hf 5d.", "The remaining notes are on the crystal's structure and ground state.", "r²SCAN can choose the wrong magnetic order, or give one to a crystal that really has none."], "caution": "The crystal's structure or ground state is in some doubt; see the notes after the results.", "structure": {"cell": {"a": 5.499, "c": 10.683}, "sites": [["Cu", "4d", 0, 0.5, 0.25], ["Mn", "2a", 0, 0, 0], ["Hf", "2b", 0, 0, 0.5], ["S", "8i", 0.2499, 0.2499, 0.1326]], "relaxed_in": "r²SCAN", "starting_structure": "a calculated one from the Alexandria database"}, "values": {"filled_shells": {"Cu 3d": {"electrons_per_atom": 9.7, "centre_eV": -1.61, "lower_mark_eV": -3.7, "upper_mark_eV": -0.5}, "Mn 3d": {"electrons_per_atom": 5.3, "centre_eV": -2.98, "lower_mark_eV": -4.6, "upper_mark_eV": -1.2}, "Hf 5d": {"electrons_per_atom": 2.6, "centre_eV": null, "lower_mark_eV": null, "upper_mark_eV": -0.6}, "S 3p": {"electrons_per_atom": 4.9, "centre_eV": -3.74, "lower_mark_eV": -5.2, "upper_mark_eV": -0.9}}, "shares_within_0.3_eV_of_the_valence_band_top_percent": {"Cu 3d": 50, "S 3p": 37, "Mn 3d": 5, "Hf 5d": 4, "the rest": 3}, "shares_within_0.3_eV_of_the_conduction_band_bottom_percent": {"Hf 5d": 41, "Mn 3d": 35, "S 3p": 6, "Cu 3d": 2, "the rest": 16}, "shares_of_the_highest_filled_state_percent": {"Cu 3d": 55, "S 3p": 42, "the rest": 2}, "shares_of_the_lowest_empty_state_percent": {"Mn 3d": 39, "Hf 5d": 38, "S 3p": 5, "Cu 3d": 3, "the rest": 16}}, "ground_state": {"method": "r²SCAN", "program": "our DFT code", "energy_above_hull_meV_per_atom": 62, "magnetic_order": "antiferromagnetic"}, "notes_on_the_results": {"notes": ["Part of Hf 5d lies far down, among the s bands, which pull its lower mark down to −10.5 eV, and can pull its centre too, which comes out at −3.62 eV, so neither is given as a value.", "The remaining notes are on the crystal's structure and ground state.", "Without a U, the gap in r²SCAN of a compound with moments on an open d shell can be several times too narrow."]}, "run_times": {"this_property": ["Our DFT code, r²SCAN single point with density of states (16 atoms, 4×4×4 k-mesh, 567-point k-mesh for the density of states, spin-polarised): 40 s on 16 vCPUs (AMD EPYC)."]}}